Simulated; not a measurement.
{"property": "adsorption energy", "adsorbate": "GaMe3", "adsorbate_name": "trimethylgallium", "adsorbate_formula": "C3H9Ga", "surface": "bare WC(0001), ending in W", "series": ["Adsorption of the compounds MMe3 on bare WC(0001), ending in W, changing the central atom M", "Adsorption of GaMe3 on the bare close-packed faces of TiN, TaN and WC, changing the compound"], "definition": "The energy of the slab with one adsorbate, less those of the relaxed clean slab and the free adsorbate, so that a negative one means binding. It has no zero-point, thermal or spin–orbit term.", "method": "Plane-wave PAW DFT in our DFT code, with a dipole correction and Gaussian smearing of 0.2 eV, extrapolated to none. r²SCAN+rVV10 relaxed the slabs at a cutoff of 570 eV with a shifted 2×2 mesh, and their energies are single points with a Γ-centred 3×3 mesh. rev-vdW-DF2 and vdW-DF2 each relaxed the lowest structure and its references again, with no search of its own (so a looser form may be lower in it) and with the slab scaled to its own lattice, at 510 eV (570 for vdW-DF2). VASP 6.6.1 repeated the main single points at 600 eV, from two starts of the spins and with a free moment. Its slabs had real-space projectors, and each of their starts began with a rough run in RPBE. The free adsorbate is in a box, at Γ with 0.01 eV of smearing, relaxed from a conformer that the learned potential OrbMol chose. Our DFT code's cutoffs are the middle of a smooth edge, and its single points have its search for lower electronic states. The slab's runs have no spin.", "slab": "The slab was cut from the bulk crystal, with 7 atomic layers, and W outermost on both sides. The lowest 3 are held at the bulk's places. Its cell has 48 W and 36 C, and one adsorbate on one side, which is 1.14 per nm².", "search": "The learned potential PET-MAD with D3 and another learned potential proposed poses from 240 starts and 48 further moves. DFT took a few steps in 10 trials, and went on to relax 4. The search was for the whole molecule, and didn't look for its reactions, whose products may lie much lower. Starts were put in contact, so a barrier may lie between the gas and a structure here.", "known_errors": "Against 5 measured energies of small molecules on RuO₂, IrO₂ and TiN, r²SCAN+rVV10 failed our check. It missed them by 0.47 eV on average (41% of their mean), mostly binding too strongly. The other methods' errors in the energies were 31% in rev-vdW-DF2, 17% in vdW-DF2 and 36% in RPBE. None of those adsorbates had Ga. Against the RPA on its own structures, on Cu, Ru, Mo and TiN, r²SCAN+rVV10 bound molecules more strongly by 0.42 eV on average (44%, in 38 cases), and atoms and radicals by 0.45 eV (12%, in 17). rev-vdW-DF2 did so by 21% and 13%. In 70 random cases, two searches that were at least as thorough as this one differed by over 0.05 eV in five (by up to 1.2 eV, or about 50%), and in a sixth only one of them found a minimum with the molecule whole. So a lower structure is missed in a few per cent or more. In 25 cases, 1.3 to 2 times the area moved the energy by 0.02 eV on average (1%), and 0.19 at most. On ten metallic faces two more held layers moved CO's and O's energies by 0.06 eV on average (2%), and by 0.13 at most.", "adsorption_energy_eV": {"r²SCAN+rVV10": -2.17, "rev-vdW-DF2": -1.92, "vdW-DF2": -0.9, "r²SCAN+rVV10 in VASP": -2.18}, "agreement": "The 3 functionals agree on the sign. They span 1.27 eV, or 59% of r²SCAN+rVV10's value.", "lower_product_from_another_start": {"about": "So in r²SCAN+rVV10 the whole adsorbate is at best metastable. The barrier to this wasn't calculated and may be high, and other products may lie lower.", "binding": "It is split into C2H4Ga (bonded to the surface's W), CH3 (bonded to the surface's W) and 2 × H (bonded to the surface's W). Within the adsorbate 1 Ga–C and 2 C–H bonds opened.", "energy_from_the_same_zero_eV": {"r²SCAN+rVV10": -4.36, "rev-vdW-DF2": -4.07, "vdW-DF2": null}, "why_null": {"vdW-DF2": "It didn't keep this form in that functional. It is split into CH3Ga (bonded to the surface's W), CH3 (bonded to the surface's W), CH (bonded to the surface's W) and 2 × H (bonded to the surface's W). Within the adsorbate 2 Ga–C and 2 C–H bonds opened."}}, "log10_of_the_desorption_rate_per_s": {"about": "Only an estimate, which takes the binding energy for the barrier. Its prefactor of 1e16 per second is assumed, and could be off by two or three powers of ten. Each 0.1 eV of error in the energy is about another, and r²SCAN+rVV10 mostly binds too strongly, so the true rate is probably higher, and may lie outside the range. A reaction may come first.", "150 °C": {"r²SCAN+rVV10": -10, "range_over_the_functionals": [-10, 5]}, "300 °C": {"r²SCAN+rVV10": -3, "range_over_the_functionals": [-3, 8]}}, "in_r²SCAN+rVV10": {"geometry": {"about": "A bond here is a distance within 0.4 Å of the sum of two covalent radii, or 0.3 Å with H.", "binding": "Its Ga is bonded to 3 W of the surface; 3 of its C are each bonded to 1 W of the surface; 3 of its H are each bonded to 1 W of the surface.", "bonds_to_the_surface": {"adsorbate Ga (which had bonds to 3 C) to surface W (which had 3 C among its neighbours)": {"ang": [2.71, 2.71, 2.71], "bond_index_ICOBI": [0.3, 0.3, 0.3]}, "adsorbate C (which had bonds to 1 Ga and 3 H) to surface W (which had 3 C among its neighbours)": {"ang": [2.64, 2.65, 2.65], "bond_index_ICOBI": [0.19, 0.19, 0.19]}, "adsorbate H (which had bonds to 1 C) to surface W (which had 3 C among its neighbours)": {"ang": [2.21, 2.22, 2.22], "bond_index_ICOBI": [0.07, 0.07, 0.07]}}, "height_of_its_lowest_Ga_over_the_outermost_W_ang": 2.15, "its_most_changed_bonds_free_and_adsorbed_ang": {"Ga–C": [[1.96, 2.01], [1.96, 2.009], [1.96, 2.009]], "C–H": [[1.093, 1.117], [1.094, 1.118], [1.093, 1.117], [1.093, 1.091]]}, "angles_free_and_adsorbed_deg": {"at its bonded Ga": [[119.9, 120.0, 120.1], [112.6, 112.9, 112.9]]}, "largest_move_in_the_slab_but_for_H_ang": {"W": 0.08}, "shortest_distance_to_its_periodic_images_ang": 5.76}, "parts_of_the_energy_eV": {"straining_the_slab": 0.2, "straining_the_adsorbate": 0.66, "between_its_periodic_images_without_the_slab": 0.0, "joining_the_two_in_those_shapes": -3.03}, "rVV10's_term_within_the_whole_eV": -0.64, "bader_charges_e": {"net_on_the_adsorbate's_atoms": -0.55, "at_its_closest_bonds_before_and_after": {"adsorbate Ga (which had bonds to 3 C)": [1.31, 0.85], "adsorbate C (which had bonds to 1 Ga and 3 H)": [-0.41, -0.49], "adsorbate H (which had bonds to 1 C)": [-0.01, -0.02], "surface W (which had 3 C among its neighbours)": [0.72, 0.87]}}, "dipole_of_the_free_adsorbate_debye": 0.0, "work_function_clean_and_covered_eV": [5.17, 4.35], "d_band_centre_of_the_clean_site_from_the_fermi_level_eV": {"W": 0.42}, "structure": {"about": "In Å, from the slab's nearest atom, with z along the outward normal.", "cell_ang": [[10.071, 0.0, 0.0], [-5.035, 8.721, 0.0], [0.0, 0.0, 29.0]], "adsorbate": ["Ga -0.86 -1.50 2.09", "C -2.80 -1.50 2.64", "H -2.94 -2.40 3.24", "H -3.66 -1.50 1.94", "H -2.94 -0.60 3.24", "C 0.10 0.18 2.64", "H 0.54 0.93 1.93", "H 0.96 -0.15 3.23", "H -0.61 0.75 3.23", "C 0.10 -3.17 2.64", "H 0.95 -2.85 3.24", "H -0.61 -3.75 3.24", "H 0.54 -3.92 1.94"], "nearest_atoms_of_the_slab": ["W 0.00 0.00 0.00", "W -2.59 -1.49 0.00", "W 0.00 -2.99 0.00", "W -0.03 2.88 -0.08", "W 2.51 1.41 -0.08", "W -5.07 -2.96 -0.08", "W -0.03 -5.87 -0.08", "W 2.51 -4.40 -0.08", "W -5.07 -0.03 -0.08", "C -0.86 -1.50 -1.36", "C -0.86 1.40 -1.42", "C 1.65 -0.04 -1.42", "C -3.38 -2.94 -1.42", "C -0.86 -4.40 -1.42", "C 1.65 -2.95 -1.42", "C -3.38 -0.05 -1.42", "W -2.56 1.44 -0.08", "W 2.52 -1.50 -0.08", "W -2.56 -4.43 -0.08"]}}, "as_the_other_functionals_relaxed_it": {"rev-vdW-DF2": {"lattice_longer_by_percent": 0.3, "binding": "Its Ga is bonded to 3 W of the surface; 3 of its C are each bonded to 1 W of the surface; 1 of its H is bonded to 1 W of the surface.", "bond_from_its_Ga_to_W_ang": 2.73}, "vdW-DF2": {"lattice_longer_by_percent": 2.4, "binding": "Its Ga is bonded to 3 W of the surface, in a hollow with an atom of the next layer beneath it.", "bond_from_its_Ga_to_W_ang": 2.84}}, "orbital_levels_from_the_vacuum_eV": {"about": "An empty level within 1.2 eV of the vacuum is left out.", "r²SCAN+rVV10": {"free_adsorbate": {"highest_filled": -6.41}}}, "runs_below": "They are those on the slab with its adsorbate, and any that ran out of memory. The references' had like inputs, and are left out with their warnings. The first steps were stopped after six on purpose, which our DFT code can call a failure.", "run_times": ["relaxations with a learned potential, and not DFT (97 atoms): 18 s on one shared H100.", "search for poses with the learned potential PET-MAD-S 1.6.0 and D3 (97 atoms): 1,074 s on 16 vCPUs (AMD EPYC).", "r²SCAN+rVV10 first steps from several poses in our DFT code, 3 runs (97 atoms): 428 to 951 s each on 8 vCPUs (AMD EPYC, Intel Xeon).", "r²SCAN+rVV10 relaxation in our DFT code, 3 runs (97 atoms): 195 to 882 s each on 8 vCPUs (AMD EPYC, Intel Xeon).", "r²SCAN+rVV10 single point in our DFT code, 2 runs (97 atoms): 700 to 2,010 s each on 8 vCPUs (Intel Xeon).", "rev-vdW-DF2 relaxation in our DFT code, 2 runs (97 atoms): 118 to 373 s each on 8 vCPUs (Intel Xeon).", "rev-vdW-DF2 single point in our DFT code, 2 runs (97 atoms): 78 to 111 s each on 8 vCPUs (AMD EPYC, Intel Xeon).", "vdW-DF2 relaxation in our DFT code, 2 runs (97 atoms): 251 to 668 s each on 8 vCPUs (Intel Xeon).", "vdW-DF2 single point in our DFT code, 2 runs (97 atoms): 94 to 161 s each on 8 vCPUs (AMD EPYC, Intel Xeon)."]}